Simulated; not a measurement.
{"defect": "a vacancy of O", "place": "4.4 Å into the amorphous SiO₂ from interface 1, orthorhombic HfO₂(100) under amorphous SiO₂", "stack": "orthorhombic HfO₂(100) on amorphous SiO₂", "series": ["the vacancy at site 253 in a stack of orthorhombic Hf₀.₅Zr₀.₅O₂(100) on amorphous SiO₂, and in stacks of the same bonding, by the share of Zr among Hf and Zr", "the O vacancy in a stack of orthorhombic HfO₂(100) on amorphous SiO₂, by its depth at interface 1, orthorhombic HfO₂(100) under amorphous SiO₂"], "model": "The clean cell has 261 atoms and is 11.3 × 11.3 Å in the plane. It repeats 13 Å of orthorhombic HfO₂ and 13 Å of amorphous SiO₂, with no vacuum. The periodic stack has 13 Å of orthorhombic HfO₂(100), at its own lattice, and 13 Å of amorphous SiO₂, with two abrupt interfaces and no hydrogen. The crystal's longest axis is normal to the interfaces, so it is polarised along them, and not across them. The glass was melted and quenched between the crystal's faces, with springs to keep the crystal whole, on the learned potential NEP89, and then annealed on the learned potential PET-MAD, while a restraint kept the layers from polarising along the normal. This one was chosen from 8 that r²SCAN relaxed, by their energies, gaps, built-in fields and odd coordinations. r²SCAN aged it by keeping whichever of 210 local disturbances lowered it, and relaxed its atoms and its period. It is one model of many possible local structures.", "method": "Plane-wave PAW DFT in our DFT code, with waves that fade out about a cutoff of 510 eV and end at 561, the one k-point (¼, ¼, ¼) and 0.01 eV of Gaussian smearing. The meta-GGA r²SCAN and the screened hybrid HSE06 each relaxed all the atoms, at a fixed lattice. The learned potential PET-MAD, which knows no charge, relaxed 48 starts near this site and proposed 12 forms. Rough neutral single points, and then the relaxed states' orbitals, suggested which charges could be stable with the Fermi level between about -0.5 and 7.0 eV on HSE06's scale below. No charge past ±4 was tried, nor past ±2 in a cell that differs from the clean one only by an O atom or an added H. r²SCAN relaxed the likeliest forms, and some that were built by rule, with the charge +2, +1 or 0. In each charge that it held, it also relaxed any new form among the lowest two that another learned potential found from those forms and 32 or more distortions. That search had two rounds, whose starts and forms are counted together, repeats included. The second had more and other distortions, and handed up to twice as many forms to r²SCAN. HSE06 relaxed the lowest of them and further starts, with the charge +2, +1 or 0. Each charge's lowest state was then solved again, in every functional, with a free spin and a search for lower electronic states. A charge counts only if it stays at the defect. Its periodic images are removed by this study's own solution of Komsa and Pasquarello's model, with a Gaussian charge and a fitted dipole between layers of calculated permittivity, lined up at the far atoms. As a check, HSE06 relaxed each state again in a cell of twice the area, without that search. A layer's band edges are calculated apart, in the same functional on a k-mesh, and lined up by the potential at its inner atoms. They are the bulk material's, and lack a thin layer's confinement, though a monolayer's are those of the lone sheet. A crystal's have r²SCAN's shift from spin–orbit coupling, which nothing else has, and a glass's lie in the tails of its bands. No energy has vibrations or temperature.", "known_errors": "Against 10 measured levels of dangling bonds at Si and SiC under SiO₂, HSE06 was 0.58 eV off on average (28% of the gap). That failed our check, as it did no better between like cases than predicting no change. On Si its +1/0 levels were on average 0.31 eV too low (28%), and its 0/−1 levels 0.13 eV too high (12%). On SiC those of a C adatom over a second-layer C, which may not be the measured centre, were 2.01 eV too high (62%). Against 46 measured levels of main-group defects in bulk crystals, placed in the middle of such stacks' channels, HSE06 gave a value for 43, and was 0.13 eV off on average (7% of the gap). That missed our marks, but beat predicting no change between like cases. Against 24 measured levels of transition metals placed likewise, HSE06 was 0.18 eV off on average (13% of the gap). That passed our check. Against 9 measured levels in insulators, which are less surely assigned, HSE06 gave a value for 7, and was 0.54 eV off on average (8% of the insulator's calculated gap), mostly too low. That missed our marks, but beat predicting no change between like cases. Against 36 measured valence offsets at insulators, HSE06 was 0.73 eV off on average (36% of their size), mostly too low. That missed our marks, but beat predicting no change between like cases. HSE06's isotropic hyperfine couplings were a median of 22% from 9 measured ones. That missed our marks, but beat predicting no change between like cases. This stack's HSE06 barrier for holes from orthorhombic HfO₂ into amorphous SiO₂, as a mean over its interfaces, is 0.52 eV (52%) under the median of 2 laboratories' measurements. A 4×4 k-mesh moved r²SCAN's formation energies of seven defects by up to 0.03 eV (about 1%) in a stack on Si that is 12 Å wide, and a Si vacancy's by 0.18 eV (about 5%) in one of 11 Å. The search for forms had one round unless the method says two, and it can miss a lower one, above all in a glass. After one round, a harder search put some charge over 0.1 eV lower in r²SCAN in 18 of 70 random defects, by 0.55 eV on average (19% of those formation energies) and up to 1.3. After two, a third round did so in 8 of 50 others, by 0.47 eV on average (23% of those formation energies) and up to 1.0. A state with fewer than two unpaired electrons had our DFT code's light search for lower electronic states, and its standard one lowered none of 180 such states. In 139 defects, VASP's r²SCAN levels on the same structures differed by 0.02 eV on average (0.8% of the first layer's HSE06 gap).", "notes": ["A cell of twice the area moves HSE06's energy of charge +2 by +0.19 eV, so the values aren't converged to better than that.", "The defect may have further levels in its own layer's wider gap, since a charge whose orbital lies in the bands of orthorhombic HfO₂ can't be kept on it here."], "conventions": "Edges, levels and orbitals count from each functional's own valence edge of orthorhombic HfO₂, where that layer comes nearest to the defect. A formation energy has the Fermi level there, and exchanges atoms with O₂ molecules. Atoms keep their numbers in the clean stack. The near atoms' places count from the defect's centre, with z across the layers. Each is at its periodic image nearest that, so a bond may cross the cell's edge. An IAO charge is an atom's charge in our DFT code's intrinsic atomic orbitals. A distortion includes any shift of whole layers against each other, which so small a cell can exaggerate.", "the_site_in_the_clean_stack_in_HSE06": {"atoms": [{"atom": "O253", "bonds_angstrom": ["Si 1.630", "Si 1.637"], "bond_angles_degrees": [143.2], "iao_charge": -0.92}], "distances_between_its_neighbours_angstrom": [3.1]}, "band_edges_eV": {"HSE06": {"orthorhombic HfO₂": {"valence": 0.0, "conduction": 6.03}, "amorphous SiO₂": {"valence": -0.49, "conduction": 6.98}}, "HISS": {"orthorhombic HfO₂": {"valence": 0.0, "conduction": 6.91}, "amorphous SiO₂": {"valence": -0.53, "conduction": 8.02}}, "TASK": {"orthorhombic HfO₂": {"valence": 0.0, "conduction": 5.81}, "amorphous SiO₂": {"valence": -0.48, "conduction": 8.02}}, "r²SCAN": {"orthorhombic HfO₂": {"valence": 0.0, "conduction": 4.89}, "amorphous SiO₂": {"valence": -0.42, "conduction": 5.95}}, "G₀W₀ from HSE06, in the bulk crystal, on HSE06's scale, with no like correction to the defect's levels": {"known_error": "G₀W₀'s edges aren't shown to be better than the hybrids'. It has no vertex terms or vibrations, its gap of Si is 1.41 eV, or 26% over the 1.12 measured at room temperature, and a start from r²SCAN made seven crystals' gaps 6 to 15% narrower.", "orthorhombic HfO₂": {"valence": -0.82, "conduction": 6.08}}}, "lowest held charges as the Fermi level rises through the gap of orthorhombic HfO₂": {"HSE06": ["+2", "0"], "HISS": ["+2", "+1", "0"], "TASK": ["+2", "+1", "0"], "r²SCAN": ["+2", "+1", "0"]}, "charge_transition_levels": [{"charges": "+2/+1", "eV": {"HSE06": 4.25, "HISS": 4.93, "TASK": 3.77, "r²SCAN": 3.42}, "against orthorhombic HfO₂": {"in the gap": ["HSE06", "HISS", "TASK", "r²SCAN"]}, "in_HSE06": {"both_charges_can_be_the_lowest": false, "mass_weighted_distortion_angstrom_root_u": 10.8, "note": "The two charges differ in their bonds, so the distortion and any relaxation energy include that rebonding, which may have a barrier.", "from the edges of orthorhombic HfO₂, eV": {"over_valence": 4.25, "under_conduction": 1.78}, "from the edges of amorphous SiO₂, eV": {"over_valence": 4.74, "under_conduction": 2.73}, "at the fixed atoms of charge +1": {"vertical_level_eV": 1.4, "relaxation_energy_eV": 2.86}, "eV in a cell of twice the area": 4.13}}, {"charges": "+2/0", "eV": {"HSE06": 4.22, "HISS": 4.96, "TASK": 3.78, "r²SCAN": 3.44}, "against orthorhombic HfO₂": {"in the gap": ["HSE06", "HISS", "TASK", "r²SCAN"]}, "in_HSE06": {"both_charges_can_be_the_lowest": true, "mass_weighted_distortion_angstrom_root_u": 20.5, "note": "The two charges differ in their bonds, so the distortion and any relaxation energy include that rebonding, which may have a barrier.", "from the edges of orthorhombic HfO₂, eV": {"over_valence": 4.22, "under_conduction": 1.81}, "from the edges of amorphous SiO₂, eV": {"over_valence": 4.71, "under_conduction": 2.76}, "eV in a cell of twice the area": 4.12}}, {"charges": "+1/0", "eV": {"HSE06": 4.19, "HISS": 4.99, "TASK": 3.79, "r²SCAN": 3.46}, "against orthorhombic HfO₂": {"in the gap": ["HSE06", "HISS", "TASK", "r²SCAN"]}, "in_HSE06": {"both_charges_can_be_the_lowest": false, "mass_weighted_distortion_angstrom_root_u": 15.5, "note": "The two charges differ in their bonds, so the distortion and any relaxation energy include that rebonding, which may have a barrier.", "from the edges of orthorhombic HfO₂, eV": {"over_valence": 4.19, "under_conduction": 1.85}, "from the edges of amorphous SiO₂, eV": {"over_valence": 4.68, "under_conduction": 2.8}, "eV in a cell of twice the area": 4.1}}], "U = E(q+1) + E(q−1) − 2E(q), in eV, by q": {"+1": {"HSE06": -0.07, "HISS": 0.05, "TASK": 0.02, "r²SCAN": 0.03}}, "charge_states": [{"charge": "+2", "formation_energy_eV": {"HSE06": -2.52, "HISS": -3.53, "r²SCAN": -0.78}, "in_HSE06": {"net_spin_moment_mu_B": 0, "atoms": [{"atom": "Si178", "bonds_angstrom": {"O232": 1.626, "O255": 1.628, "O218": 1.63, "O199": 1.645}, "bond_angles_degrees": [103.7, 105.2, 108.4, 111.0, 111.5, 116.7], "iao_charge": 1.84, "iao_charge_in_the_clean_stack": 1.84}, {"atom": "Si186", "bonds_angstrom": {"O202": 1.586, "O256": 1.598, "O235": 1.608, "O192": 1.845}, "bond_angles_degrees": [94.1, 105.2, 109.9, 111.5, 113.7, 122.1], "iao_charge": 1.84, "iao_charge_in_the_clean_stack": 1.82}, {"atom": "Hf47", "bonds_angstrom": {"O130": 2.018, "O120": 2.05, "O134": 2.082, "O147": 2.083, "O101": 2.095, "O190": 2.149}, "iao_charge": 1.59, "iao_charge_in_the_clean_stack": 1.56}, {"atom": "O199", "bonds_angstrom": {"Si187": 1.618, "Si178": 1.645}, "bond_angles_degrees": [144.5], "iao_charge": -0.91, "iao_charge_in_the_clean_stack": -0.87}], "distances_across_the_defect_angstrom": {"Si178–Si186": 5.99}, "new_bonds_angstrom": {"Si178–O199": 1.64, "Si186–O192": 1.85}, "broken_bonds_angstrom": {"Hf47–O199": 3.17}, "largest_move_of_a_host_atom_angstrom": {"within 5 Å": 1.57, "beyond": 0.54}, "included_correction_for_periodic_images_eV": 0.24, "near_atoms_angstrom": {"O232": [-1.33, -0.01, -2.22], "O244": [1.16, -0.64, -2.28], "O228": [-0.38, 1.56, 2.21], "O204": [1.35, -0.31, 2.44], "Si167": [1.15, 1.26, 2.54], "Si178": [-2.38, -1.08, -1.6], "O235": [1.74, 2.28, -1.18], "O255": [-1.5, -2.41, -1.27], "O202": [2.15, 1.85, 1.39], "Si186": [2.72, 1.65, -0.07], "O256": [3.12, 0.21, -0.64], "Si177": [-0.09, -0.31, -3.24], "O218": [-3.24, -0.6, -0.29], "O210": [-0.78, 3.15, -0.78], "Si176": [2.78, -0.55, -2.11], "O148": [-2.46, 2.63, 1.22], "Si162": [0.75, 3.56, -1.13], "O134": [-0.61, -1.43, -4.37], "O199": [-3.43, -1.36, -2.83], "O192": [4.17, 2.77, 0.19], "O190": [-1.71, -3.85, -4.39], "Si187": [-4.41, -2.46, -3.51], "Hf47": [-2.12, -2.13, -5.61], "O147": [-3.97, -2.91, -5.04], "O130": [-3.36, -0.68, -6.26], "O101": [-0.85, -1.48, -7.14], "O120": [-2.03, -3.67, -6.97]}}, "change of HSE06's formation energy in a cell of twice the area, eV": 0.19}, {"charge": "+1", "formation_energy_eV": {"HSE06": 1.73, "HISS": 1.4, "r²SCAN": 2.65}, "in_HSE06": {"net_spin_moment_mu_B": 1, "atoms": [{"atom": "Si178", "bonds_angstrom": {"O255": 1.626, "O218": 1.626, "O232": 1.631, "O199": 1.647}, "bond_angles_degrees": [103.3, 104.0, 108.1, 110.6, 113.1, 117.2], "iao_charge": 1.84, "iao_charge_in_the_clean_stack": 1.84}, {"atom": "Si186", "bonds_angstrom": {"O256": 1.628, "O202": 1.641, "O235": 1.648}, "bond_angles_degrees": [105.5, 107.0, 114.9], "iao_charge": 1.37, "iao_charge_in_the_clean_stack": 1.82}, {"atom": "Hf47", "bonds_angstrom": {"O130": 2.015, "O134": 2.039, "O120": 2.041, "O147": 2.07, "O101": 2.104, "O190": 2.16}, "iao_charge": 1.58, "iao_charge_in_the_clean_stack": 1.56}, {"atom": "O199", "bonds_angstrom": {"Si187": 1.613, "Si178": 1.647}, "bond_angles_degrees": [146.5], "iao_charge": -0.91, "iao_charge_in_the_clean_stack": -0.87}], "distances_across_the_defect_angstrom": {"Si178–Si186": 4.68}, "new_bonds_angstrom": {"Si178–O199": 1.65}, "broken_bonds_angstrom": {"Hf47–O199": 3.24}, "largest_move_of_a_host_atom_angstrom": {"within 5 Å": 1.48, "beyond": 0.44}, "hirshfeld_spins": {"Si186": 0.63}, "hyperfine_couplings_MHz": [{"atom": "Si186", "isotope": "Si-29", "isotropic": -1063.1, "principal_values": [-1180.3, -1004.8, -1004.2]}, {"atom": "O235", "isotope": "O-17", "isotropic": -53.3, "principal_values": [-74.0, -43.4, -42.6]}, {"atom": "O256", "isotope": "O-17", "isotropic": -47.8, "principal_values": [-72.5, -35.9, -35.1]}, {"atom": "O202", "isotope": "O-17", "isotropic": -35.7, "principal_values": [-66.2, -21.0, -19.9]}], "localised_orbitals": [{"eV": 2.6, "spin": "up", "filling": 1.0, "share_on_the_near_atoms": 0.97, "largest_shares": {"Si186": 0.59, "O202": 0.1, "O256": 0.1}}, {"eV": 5.94, "spin": "down", "filling": 0.0, "share_on_the_near_atoms": 0.89, "largest_shares": {"Si186": 0.51, "O202": 0.08}}], "included_correction_for_periodic_images_eV": -0.03, "near_atoms_angstrom": {"Si186": [1.55, 0.92, -0.19], "O232": [-1.39, -0.04, -2.28], "O202": [1.86, 1.76, 1.18], "O256": [2.74, -0.08, -0.67], "O244": [1.07, -0.91, -2.45], "O235": [1.37, 2.06, -1.37], "O204": [1.28, -0.27, 2.61], "O228": [-0.48, 1.6, 2.41], "Si167": [1.08, 1.32, 2.54], "Si178": [-2.43, -1.1, -1.6], "O255": [-1.52, -2.41, -1.31], "O218": [-3.26, -0.6, -0.3], "Si177": [-0.18, -0.39, -3.31], "O210": [-0.92, 3.2, -0.76], "Si176": [2.67, -0.76, -2.16], "Si162": [0.62, 3.47, -1.19], "O148": [-2.49, 2.75, 1.3], "O199": [-3.5, -1.4, -2.81], "O134": [-0.7, -1.49, -4.45], "O190": [-1.75, -3.91, -4.42], "Si187": [-4.46, -2.49, -3.52], "Hf47": [-2.18, -2.2, -5.66], "O147": [-4.01, -2.94, -5.06], "O130": [-3.4, -0.72, -6.28], "O101": [-0.87, -1.54, -7.17], "O120": [-2.05, -3.73, -7.0]}}, "change of HSE06's formation energy in a cell of twice the area, eV": 0.07, "higher_forms_without_the_electronic_search": {"r²SCAN": [{"eV_higher": 1.83, "net_spin_moment_mu_B": 1, "new_bonds_angstrom": {"Si186–O192": 1.85}}, {"eV_higher": 1.92, "net_spin_moment_mu_B": 1, "new_bonds_angstrom": {"Si186–O192": 1.85}}, {"eV_higher": 2.38, "net_spin_moment_mu_B": 1}]}}, {"charge": "0", "formation_energy_eV": {"HSE06": 5.91, "HISS": 6.39, "r²SCAN": 6.1}, "in_HSE06": {"net_spin_moment_mu_B": 0, "atoms": [{"atom": "Si178", "bonds_angstrom": {"O255": 1.644, "O232": 1.651, "O218": 1.668, "Si186": 2.52}, "bond_angles_degrees": [93.6, 106.5, 107.4, 109.2, 113.2, 125.2], "iao_charge": 1.39, "iao_charge_in_the_clean_stack": 1.84}, {"atom": "Si186", "bonds_angstrom": {"O256": 1.641, "O202": 1.644, "O235": 1.66, "Si178": 2.52}, "bond_angles_degrees": [99.8, 102.3, 106.7, 112.9, 113.4, 119.1], "iao_charge": 1.38, "iao_charge_in_the_clean_stack": 1.82}], "distances_across_the_defect_angstrom": {"Si178–Si186": 2.52}, "new_bonds_angstrom": {"Si178–Si186": 2.52}, "largest_move_of_a_host_atom_angstrom": {"within 5 Å": 0.54, "beyond": 0.15}, "localised_orbitals": [{"eV": 0.56, "spin": "both", "filling": 1.0, "share_on_the_near_atoms": 0.9, "largest_shares": {"Si178": 0.23, "Si186": 0.22, "O232": 0.13, "O256": 0.08}}], "included_correction_for_periodic_images_eV": 0.0, "near_atoms_angstrom": {"Si186": [1.06, 0.66, -0.31], "Si178": [-1.05, -0.66, -0.7], "O202": [1.19, 1.59, 1.03], "O256": [2.43, -0.19, -0.63], "O218": [-2.47, -0.47, 0.15], "O255": [-0.79, -2.28, -0.81], "O232": [-1.25, -0.09, -2.23], "O235": [1.1, 1.84, -1.48], "O204": [1.45, -0.36, 2.52], "O244": [1.1, -0.99, -2.6], "Si167": [1.05, 1.18, 2.59], "O228": [-0.47, 1.32, 3.05], "Si177": [-0.16, -0.39, -3.39], "O210": [-0.95, 3.24, -0.84], "Si176": [2.65, -0.76, -2.16], "O148": [-2.15, 2.45, 1.31], "Si162": [0.61, 3.35, -1.23]}}, "change of HSE06's formation energy in a cell of twice the area, eV": -0.01, "higher_forms_without_the_electronic_search": {"r²SCAN": [{"eV_higher": 0.92, "net_spin_moment_mu_B": 0, "new_bonds_angstrom": {"Si178–O199": 1.66}, "broken_bonds_angstrom": {"Hf47–O199": 3.22}}, {"eV_higher": 2.27, "net_spin_moment_mu_B": 0, "new_bonds_angstrom": {"Si186–O192": 1.88}}]}}], "to_add_to_HSE06's_formation_energies_eV": {"with O from amorphous SiO₂ that is in equilibrium with the element Si": -4.29}, "agreement_of_the_functionals": {"formation_energies_of_one_sign": "3 of 3"}, "run_times": ["r²SCAN relaxation in our DFT code, 17 runs (260 to 261 atoms): 95 to 2,809 s each on 16 vCPUs (AMD EPYC, AMD EPYC 9755, Intel Xeon, Intel Xeon 6975P-C, Intel Xeon Platinum 8259CL).", "search of the defect's forms with the learned potential PET-MAD, 2 runs (260 atoms): 250 to 331 s each on 16 vCPUs (Intel Xeon).", "r²SCAN single point with a search for lower states in our DFT code, 5 runs (260 to 261 atoms): 261 to 930 s each on 16 vCPUs (AMD EPYC, Intel Xeon).", "r²SCAN rough single points on the proposed forms in our DFT code, 2 runs (260 atoms): 257 to 266 s each on 16 vCPUs (AMD EPYC 9755, Intel Xeon 6975P-C).", "relaxations with a learned potential, and not DFT, 6 runs (260 atoms): 6 to 12 s each on one shared H100.", "HSE06 relaxation in our DFT code, 4 runs (260 to 261 atoms): 407 to 1,034 s each on 32 vCPUs (AMD EPYC, Intel Xeon).", "HSE06 single point with a search for lower states in our DFT code (261 atoms): 63 s on one H200.", "HSE06 single point with a search for lower states in our DFT code, 3 runs (260 atoms): 1,427 to 2,370 s each on 32 vCPUs (AMD EPYC, Intel Xeon).", "HISS single point with a search for lower states in our DFT code, 3 runs (260 atoms): 67 to 76 s each on one H100.", "HISS single point with a search for lower states in our DFT code (261 atoms): 75 s on one H200.", "TASK single point with a search for lower states in our DFT code, 4 runs (260 to 261 atoms): 376 to 932 s each on 16 vCPUs (AMD EPYC, Intel Xeon Platinum 8488C).", "HSE06 single point with a search for lower states in our DFT code, 2 runs (260 atoms): 63 to 170 s each on one H100.", "HSE06 relaxation in our DFT code (522 atoms): 42 s on one H200.", "HSE06 relaxation in our DFT code, 3 runs (521 atoms): 69 to 164 s each on one H100."]}